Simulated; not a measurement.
{"pair": "Nb–Hg", "atomic_numbers": [41, 80], "series": ["Short-range repulsion between Nb and another atom", "Short-range repulsion between Hg and another atom"], "about": "The energy of two neutral atoms as they're pushed together, over that of the separate atoms in the same method. It sets how an ion scatters and slows in plasma etching, sputtering and implantation. Each value is that of the lowest electronic state found with the nuclei at rest. A real collision can be too fast to stay in that state, and can eject electrons, and in a solid the neighbours change the last few eV.", "method": "All-electron calculations in PySCF, spin-unrestricted, with scalar relativity (spin-free X2C), Gaussian nuclei, density fitting and no spin–orbit coupling. The basis is Dyall's uncontracted all-electron triple-zeta one, to which we added even-tempered diffuse functions, and d and f functions in its gaps. It has no counterpoise correction. Of the functionals, r²SCAN is the main one, and only ωB97M-V has a term for dispersion.", "search": "At each distance r²SCAN searched the spins and the numbers of filled σ, π, δ and φ orbitals, in the like double-zeta basis, with real orbitals and the symmetry C2v. It moved one electron at a time, tried the neighbouring distances' configurations and orbitals, and tried opposite spins on the two atoms. The other methods ranked up to twelve of its configurations within 2 eV of its lowest, in that basis. Its own lowest few and each of theirs were then run in the triple-zeta basis, where each method gives its lowest. They all start from r²SCAN's orbitals, so they can miss a state that it puts higher or lacks, as where Hartree–Fock would part the two spins further, or slide into another of the same symmetry. No solution's stability was tested, so one may be a saddle point, and too high. For each free atom, up to eight within 2 eV were run in every method. A d-block atom was also run from every high-spin filling of its s and d orbitals, and of their hybrids. Under about 100 eV, Hartree–Fock then made a like search of its own for the pair, and gives the lower of its two results. MP2 and CCSD(T) weren't run on that search's states.", "correlated_methods": "CCSD(T) is unrestricted MP2 in the triple-zeta basis, plus the difference between CCSD(T) and MP2 in the double-zeta one, without its highest empty orbitals. For the pair it's the lowest over the configurations that are lowest in r²SCAN, ωB97M-V or MP2. A run with an amplitude over 0.6 has broken down, and isn't counted, for the pair or for an atom. CCSD(T) also needs the same Hartree–Fock determinant in both bases. So under 100 eV it isn't given where a jump in the difference between their MP2 correlation energies suggests otherwise, as at about 0.2% of points. MP2 and CCSD(T) correlate the outer 23 of the 121 electrons, and are given only at distances where a gap still lies between those and the rest. In MP2 tests of four heavy pairs that freeze shallow shells, that raised the repulsion by up to 4% at 20 to 110 eV, and by up to 16% at a few eV.", "formulas": "ZBL, Kr–C and Molière aren't calculations of this pair. They're the general screened Coulomb formulas that simulators of sputtering and implantation use, with the last two on Firsov's screening length, as in SDTrimSP's manual (Mutzke et al., report IPP 2019-02).", "numerical_checks": "A sample of 89 pairs was searched again, about twice as widely. Atoms with open d shells are the hardest to search, and there is one such atom in 39 of those pairs, and two in 14. Of the sample's 1845 distances, the second search was over 0.05 eV lower at 5 (at worst by 0.08 eV, for Mg–La at 2.2 Å, or 4% of its energy of 2.11 eV), and the first at 4 (at worst by 0.12 eV, for Br–Zr at 2 Å, or 7.1% of its energy of -1.67 eV). At 24 test geometries of 12 pairs, a much finer grid, exact integrals on the same density, and dropping fewer nearly dependent functions each moved r²SCAN's repulsion by at most 0.004 eV, and at most 0.7%.", "lab_check": "This sort of pair hasn't been checked against measurements, which we have only for pairs of noble gases. Pairs of noble gases missed our check against 26 curves of 14 pairs, which were fitted to the scattering of fast beams between 1954 and 1974, and mostly come from one review (Leonas, Sov. Phys. Usp. 15, 266 (1973)). At the middles of those curves, from 0.4 to 78 eV, r²SCAN's closest approach is off by a mean 5.4% (the mark was 5%, the signed mean is +3.7% and the worst 13%), CCSD(T)'s by 5.4% and the ZBL formula's by 9.7%. In its changes between pairs, of a mean 0.61 Å, r²SCAN is off by 21% (the mark was a third), with the right sign in 219 of the 222 over 0.1 Å.", "free_atoms_in_r²SCAN": {"Nb": {"spin": 5, "highest_filled_level_eV": -3.63}, "Hg": {"spin": 0, "highest_filled_level_eV": -7.01}}, "energies_eV": [{"distance_Å": 0.35, "r²SCAN": 10973.6, "LDA": 10946.6, "PBE0": 10967.2, "ωB97M-V": 10972.5, "Hartree–Fock": 10991.8, "MP2": 10982.5, "CCSD(T)": 10984.9, "ZBL": 11853.4, "Kr–C": 10539.4, "Molière": 12126.1}, {"distance_Å": 0.4, "r²SCAN": 7551.3, "LDA": 7529.0, "PBE0": 7545.9, "ωB97M-V": 7550.3, "Hartree–Fock": 7564.3, "ZBL": 8135.1, "Kr–C": 7155.2, "Molière": 8612.8}, {"distance_Å": 0.45, "r²SCAN": 5274.2, "LDA": 5256.9, "PBE0": 5270.0, "ωB97M-V": 5273.4, "Hartree–Fock": 5283.3, "ZBL": 5742.3, "Kr–C": 4991.1, "Molière": 6244.5}, {"distance_Å": 0.5, "r²SCAN": 3756.9, "LDA": 3742.9, "PBE0": 3753.6, "ωB97M-V": 3756.1, "Hartree–Fock": 3763.4, "ZBL": 4146.3, "Kr–C": 3560.2, "Molière": 4596.3}, {"distance_Å": 0.6, "r²SCAN": 2056.9, "LDA": 2046.6, "PBE0": 2054.8, "ωB97M-V": 2056.4, "Hartree–Fock": 2062.5, "ZBL": 2278.8, "Kr–C": 1910.1, "Molière": 2571.7}, {"distance_Å": 0.7, "r²SCAN": 1201.7, "LDA": 1193.4, "PBE0": 1200.0, "ωB97M-V": 1201.2, "Hartree–Fock": 1206.8, "ZBL": 1320.3, "Kr–C": 1080.7, "Molière": 1483.0}, {"distance_Å": 0.8, "r²SCAN": 716.9, "LDA": 710.3, "PBE0": 715.6, "ωB97M-V": 716.5, "Hartree–Fock": 721.0, "ZBL": 795.8, "Kr–C": 635.0, "Molière": 873.6}, {"distance_Å": 0.9, "r²SCAN": 434.9, "LDA": 430.0, "PBE0": 434.0, "ωB97M-V": 434.6, "Hartree–Fock": 438.0, "MP2": 436.1, "CCSD(T)": 437.0, "ZBL": 495.0, "Kr–C": 383.4, "Molière": 522.8}, {"distance_Å": 1.0, "r²SCAN": 270.7, "LDA": 266.9, "PBE0": 270.0, "ωB97M-V": 270.5, "Hartree–Fock": 273.2, "MP2": 270.5, "CCSD(T)": 271.4, "ZBL": 316.1, "Kr–C": 236.1, "Molière": 316.8}, {"distance_Å": 1.1, "r²SCAN": 172.7, "LDA": 169.6, "PBE0": 172.2, "ωB97M-V": 172.6, "Hartree–Fock": 175.1, "MP2": 172.3, "CCSD(T)": 173.3, "ZBL": 206.6, "Kr–C": 147.6, "Molière": 194.0}, {"distance_Å": 1.2, "r²SCAN": 112.5, "LDA": 109.7, "PBE0": 112.1, "ωB97M-V": 112.4, "Hartree–Fock": 114.9, "MP2": 112.0, "CCSD(T)": 113.0, "ZBL": 137.9, "Kr–C": 93.31, "Molière": 119.7}, {"distance_Å": 1.3, "r²SCAN": 74.42, "LDA": 71.93, "PBE0": 74.2, "ωB97M-V": 74.45, "Hartree–Fock": 77.03, "MP2": 73.96, "CCSD(T)": 74.93, "ZBL": 93.83, "Kr–C": 59.52, "Molière": 74.42}, {"distance_Å": 1.4, "r²SCAN": 49.79, "LDA": 47.53, "PBE0": 49.7, "ωB97M-V": 49.94, "Hartree–Fock": 52.66, "MP2": 49.36, "CCSD(T)": 50.34, "ZBL": 64.94, "Kr–C": 38.23, "Molière": 46.53}, {"distance_Å": 1.5, "r²SCAN": 33.52, "LDA": 31.48, "PBE0": 33.55, "ωB97M-V": 33.8, "Hartree–Fock": 36.6, "MP2": 33.13, "CCSD(T)": 34.1, "ZBL": 45.64, "Kr–C": 24.71, "Molière": 29.24}, {"distance_Å": 1.6, "r²SCAN": 22.58, "LDA": 20.76, "PBE0": 22.71, "ωB97M-V": 22.98, "Hartree–Fock": 25.74, "MP2": 22.24, "CCSD(T)": 23.15, "ZBL": 32.53, "Kr–C": 16.04, "Molière": 18.46}, {"distance_Å": 1.8, "r²SCAN": 10.06, "LDA": 8.655, "PBE0": 10.28, "ωB97M-V": 10.54, "Hartree–Fock": 12.91, "MP2": 9.879, "CCSD(T)": 10.54, "ZBL": 17.13, "Kr–C": 6.847, "Molière": 7.441}, {"distance_Å": 2.0, "r²SCAN": 4.165, "LDA": 3.087, "PBE0": 4.382, "ωB97M-V": 4.588, "Hartree–Fock": 6.469, "MP2": 4.093, "CCSD(T)": 4.531, "ZBL": 9.377, "Kr–C": 2.96, "Molière": 3.036}, {"distance_Å": 2.2, "r²SCAN": 1.42, "LDA": 0.584, "PBE0": 1.605, "ωB97M-V": 1.755, "Hartree–Fock": 3.199, "MP2": 1.409, "CCSD(T)": 1.686, "ZBL": 5.284, "Kr–C": 1.293, "Molière": 1.252}, {"distance_Å": 2.4, "r²SCAN": 0.203, "LDA": -0.446, "PBE0": 0.357, "ωB97M-V": 0.472, "Hartree–Fock": 1.547, "MP2": 0.222, "CCSD(T)": 0.401, "ZBL": 3.042, "Kr–C": 0.569, "Molière": 0.52}, {"distance_Å": 2.6, "r²SCAN": -0.283, "LDA": -0.781, "PBE0": -0.157, "ωB97M-V": -0.058, "Hartree–Fock": 0.727, "MP2": -0.253, "CCSD(T)": -0.126, "ZBL": 1.78, "Kr–C": 0.253, "Molière": 0.218}, {"distance_Å": 2.8, "r²SCAN": -0.429, "LDA": -0.808, "PBE0": -0.329, "ωB97M-V": -0.243, "Hartree–Fock": 0.326, "MP2": -0.397, "CCSD(T)": -0.303, "ZBL": 1.054, "Kr–C": 0.113, "Molière": 0.092}], "closest_approach": {"about": "The turning point of a head-on collision with that energy in the centre-of-mass frame, by interpolating each method's energies.", "values": [{"energy_eV": 1, "distance_Å": {"r²SCAN": 2.252, "LDA": 2.152, "PBE0": 2.276, "ωB97M-V": 2.297, "Hartree–Fock": 2.517, "MP2": 2.252, "CCSD(T)": 2.286, "ZBL": 2.82, "Kr–C": 2.262, "Molière": 2.251}, "formulas'_errors_in_%_of_r²SCAN's_distance": {"ZBL": 25.3, "Kr–C": 0.5, "Molière": 0.0}, "of_the_methods_but_Hartree–Fock": {"spread_in_%_of_r²SCAN's_distance": 6.4, "against_ZBL": "all stop the atoms closer together"}}, {"energy_eV": 3, "distance_Å": {"r²SCAN": 2.067, "LDA": 2.005, "PBE0": 2.081, "ωB97M-V": 2.093, "Hartree–Fock": 2.218, "MP2": 2.064, "CCSD(T)": 2.088, "ZBL": 2.405, "Kr–C": 1.997, "Molière": 2.003}, "formulas'_errors_in_%_of_r²SCAN's_distance": {"ZBL": 16.4, "Kr–C": -3.4, "Molière": -3.1}, "of_the_methods_but_Hartree–Fock": {"spread_in_%_of_r²SCAN's_distance": 4.3, "against_ZBL": "all stop the atoms closer together"}}, {"energy_eV": 10, "distance_Å": {"r²SCAN": 1.801, "LDA": 1.768, "PBE0": 1.807, "ωB97M-V": 1.813, "Hartree–Fock": 1.874, "MP2": 1.797, "CCSD(T)": 1.813, "ZBL": 1.978, "Kr–C": 1.711, "Molière": 1.735}, "formulas'_errors_in_%_of_r²SCAN's_distance": {"ZBL": 9.8, "Kr–C": -5.0, "Molière": -3.7}, "of_the_methods_but_Hartree–Fock": {"spread_in_%_of_r²SCAN's_distance": 2.5, "against_ZBL": "all stop the atoms closer together"}}, {"energy_eV": 30, "distance_Å": {"r²SCAN": 1.528, "LDA": 1.512, "PBE0": 1.529, "ωB97M-V": 1.531, "Hartree–Fock": 1.556, "MP2": 1.525, "CCSD(T)": 1.533, "ZBL": 1.625, "Kr–C": 1.455, "Molière": 1.494}, "formulas'_errors_in_%_of_r²SCAN's_distance": {"ZBL": 6.3, "Kr–C": -4.8, "Molière": -2.2}, "of_the_methods_but_Hartree–Fock": {"spread_in_%_of_r²SCAN's_distance": 1.4, "against_ZBL": "all stop the atoms closer together"}}, {"energy_eV": 100, "distance_Å": {"r²SCAN": 1.228, "LDA": 1.222, "PBE0": 1.227, "ωB97M-V": 1.228, "Hartree–Fock": 1.234, "MP2": 1.227, "CCSD(T)": 1.229, "ZBL": 1.283, "Kr–C": 1.185, "Molière": 1.238}, "formulas'_errors_in_%_of_r²SCAN's_distance": {"ZBL": 4.5, "Kr–C": -3.5, "Molière": 0.8}, "of_the_methods_but_Hartree–Fock": {"spread_in_%_of_r²SCAN's_distance": 0.6, "against_ZBL": "all stop the atoms closer together"}}, {"energy_eV": 300, "distance_Å": {"r²SCAN": 0.978, "LDA": 0.975, "PBE0": 0.977, "ωB97M-V": 0.978, "Hartree–Fock": 0.98, "MP2": 0.978, "CCSD(T)": 0.979, "ZBL": 1.012, "Kr–C": 0.95, "Molière": 1.011}, "formulas'_errors_in_%_of_r²SCAN's_distance": {"ZBL": 3.5, "Kr–C": -2.8, "Molière": 3.4}, "of_the_methods_but_Hartree–Fock": {"spread_in_%_of_r²SCAN's_distance": 0.4, "against_ZBL": "all stop the atoms closer together"}}, {"energy_eV": 1000, "distance_Å": {"r²SCAN": 0.735, "LDA": 0.734, "PBE0": 0.735, "ωB97M-V": 0.735, "Hartree–Fock": 0.736, "ZBL": 0.754, "Kr–C": 0.714, "Molière": 0.774}, "formulas'_errors_in_%_of_r²SCAN's_distance": {"ZBL": 2.6, "Kr–C": -2.9, "Molière": 5.3}, "of_the_methods_but_Hartree–Fock": {"spread_in_%_of_r²SCAN's_distance": 0.2, "against_ZBL": "all stop the atoms closer together"}}, {"energy_eV": 3000, "distance_Å": {"r²SCAN": 0.536, "LDA": 0.535, "PBE0": 0.536, "ωB97M-V": 0.536, "Hartree–Fock": 0.536, "ZBL": 0.553, "Kr–C": 0.526, "Molière": 0.573}, "formulas'_errors_in_%_of_r²SCAN's_distance": {"ZBL": 3.2, "Kr–C": -1.7, "Molière": 6.9}, "of_the_methods_but_Hartree–Fock": {"spread_in_%_of_r²SCAN's_distance": 0.1, "against_ZBL": "all stop the atoms closer together"}}]}, "momentum_transfer_cross_section": {"about": "The classical scattering integral of 1 − cos θ over the impact area, at that energy in the centre-of-mass frame, by our own quadrature. A calculated curve counts only where it's positive, so the pair's attraction is left out. The nuclear stopping is the energy that the moving atom loses to one at rest, integrated over the impact area, and so is that area times half its loss in a head-on collision. It's for the elements' mean masses, and leaves out electronic stopping.", "values": [{"energy_eV": 100, "area_Å²": {"r²SCAN": 5.43, "LDA": 5.37, "PBE0": 5.42, "ωB97M-V": 5.43, "Hartree–Fock": 5.5, "MP2": 5.42, "CCSD(T)": 5.45, "ZBL": 5.94, "Kr–C": 4.99, "Molière": 5.37}, "formulas'_errors_in_%_of_r²SCAN's_area": {"ZBL": 9.4, "Kr–C": -8.2, "Molière": -1.1}, "nuclear_stopping": {"Nb on Hg": {"energy_in_the_laboratory_eV": 146, "eV_Å²": {"r²SCAN": 344.0, "ZBL": 376.0}}, "Hg on Nb": {"energy_in_the_laboratory_eV": 316, "eV_Å²": {"r²SCAN": 743.0, "ZBL": 812.0}}}}, {"energy_eV": 300, "area_Å²": {"r²SCAN": 3.5, "LDA": 3.48, "PBE0": 3.5, "ωB97M-V": 3.5, "Hartree–Fock": 3.51, "MP2": 3.5, "CCSD(T)": 3.5, "ZBL": 3.76, "Kr–C": 3.29, "Molière": 3.67}, "formulas'_errors_in_%_of_r²SCAN's_area": {"ZBL": 7.4, "Kr–C": -6.0, "Molière": 4.9}, "nuclear_stopping": {"Nb on Hg": {"energy_in_the_laboratory_eV": 439, "eV_Å²": {"r²SCAN": 665.0, "ZBL": 715.0}}, "Hg on Nb": {"energy_in_the_laboratory_eV": 948, "eV_Å²": {"r²SCAN": 1440.0, "ZBL": 1540.0}}}}, {"energy_eV": 1000, "area_Å²": {"r²SCAN": 2.04, "LDA": 2.03, "PBE0": 2.03, "ωB97M-V": 2.04, "Hartree–Fock": 2.04, "ZBL": 2.15, "Kr–C": 1.92, "Molière": 2.23}, "formulas'_errors_in_%_of_r²SCAN's_area": {"ZBL": 5.5, "Kr–C": -5.6, "Molière": 9.7}, "nuclear_stopping": {"Nb on Hg": {"energy_in_the_laboratory_eV": 1463, "eV_Å²": {"r²SCAN": 1290.0, "ZBL": 1360.0}}, "Hg on Nb": {"energy_in_the_laboratory_eV": 3159, "eV_Å²": {"r²SCAN": 2780.0, "ZBL": 2940.0}}}}, {"energy_eV": 3000, "area_Å²": {"r²SCAN": 1.13, "LDA": 1.13, "PBE0": 1.13, "ωB97M-V": 1.13, "Hartree–Fock": 1.13, "ZBL": 1.2, "Kr–C": 1.08, "Molière": 1.29}, "formulas'_errors_in_%_of_r²SCAN's_area": {"ZBL": 5.7, "Kr–C": -4.4, "Molière": 13.4}, "nuclear_stopping": {"Nb on Hg": {"energy_in_the_laboratory_eV": 4389, "eV_Å²": {"r²SCAN": 2150.0, "ZBL": 2280.0}}, "Hg on Nb": {"energy_in_the_laboratory_eV": 9477, "eV_Å²": {"r²SCAN": 4650.0, "ZBL": 4910.0}}}}]}, "electronic_states": {"about": "In r²SCAN. The screening is the energy as a share of the bare nuclei's repulsion. The spin is the excess of electrons with one spin over those with the other, or 2S. Where S² is well over S(S + 1), the determinant mixes several spin states, and its spin needn't be the true ground state's. Other methods' spins are given where their lowest configuration's differs. A dipole is positive if the second atom's end is. The next configuration's energy is over the lowest's, and is given only where one that was run lies within 1 eV. It has to differ in its numbers of σ, π, δ or φ electrons, or of doubly filled orbitals.", "values": [{"distance_Å": 0.35, "screening": 0.0813, "electrons": "41 σ, 48 π, 24 δ, 8 φ", "spin": 1, "S²": 0.75, "highest_filled_level_eV": -3.06, "dipole_D": -3.41, "starts_tried": 17}, {"distance_Å": 0.4, "screening": 0.064, "electrons": "42 σ, 49 π, 24 δ, 6 φ", "spin": 1, "S²": 1.76, "highest_filled_level_eV": -2.55, "dipole_D": -4.88, "spin_in_other_methods": {"LDA": 3, "PBE0": 3, "ωB97M-V": 3, "Hartree–Fock": 5}, "next_configuration_eV": 0.26, "starts_tried": 32}, {"distance_Å": 0.45, "screening": 0.0503, "electrons": "42 σ, 50 π, 24 δ, 5 φ", "spin": 3, "S²": 3.76, "highest_filled_level_eV": -2.21, "dipole_D": -1.39, "next_configuration_eV": 0.68, "starts_tried": 27}, {"distance_Å": 0.5, "screening": 0.0398, "electrons": "43 σ, 50 π, 24 δ, 4 φ", "spin": 3, "S²": 3.75, "highest_filled_level_eV": -3.14, "dipole_D": -2.67, "next_configuration_eV": 0.54, "starts_tried": 27}, {"distance_Å": 0.6, "screening": 0.0261, "electrons": "44 σ, 50 π, 23 δ, 4 φ", "spin": 3, "S²": 3.76, "highest_filled_level_eV": -3.35, "dipole_D": -5.89, "next_configuration_eV": 0.09, "starts_tried": 28}, {"distance_Å": 0.7, "screening": 0.0178, "electrons": "44 σ, 51 π, 22 δ, 4 φ", "spin": 3, "S²": 3.77, "highest_filled_level_eV": -3.91, "dipole_D": -5.76, "spin_in_other_methods": {"Hartree–Fock": 5}, "next_configuration_eV": 0.33, "starts_tried": 22}, {"distance_Å": 0.8, "screening": 0.0121, "electrons": "44 σ, 51 π, 22 δ, 4 φ", "spin": 3, "S²": 3.77, "highest_filled_level_eV": -3.72, "dipole_D": -5.05, "spin_in_other_methods": {"Hartree–Fock": 5}, "next_configuration_eV": 0.09, "starts_tried": 21}, {"distance_Å": 0.9, "screening": 0.00829, "electrons": "45 σ, 50 π, 22 δ, 4 φ", "spin": 5, "S²": 8.76, "highest_filled_level_eV": -3.92, "dipole_D": -0.3, "spin_in_other_methods": {"LDA": 3, "ωB97M-V": 3, "MP2": 1, "CCSD(T)": 1}, "next_configuration_eV": 0.05, "starts_tried": 20}, {"distance_Å": 1.0, "screening": 0.00573, "electrons": "45 σ, 50 π, 22 δ, 4 φ", "spin": 5, "S²": 8.76, "highest_filled_level_eV": -3.99, "dipole_D": -0.34, "spin_in_other_methods": {"ωB97M-V": 3}, "next_configuration_eV": 0.24, "starts_tried": 22}, {"distance_Å": 1.1, "screening": 0.00402, "electrons": "45 σ, 50 π, 22 δ, 4 φ", "spin": 5, "S²": 8.76, "highest_filled_level_eV": -4.14, "dipole_D": -0.63, "next_configuration_eV": 0.38, "starts_tried": 17}, {"distance_Å": 1.2, "screening": 0.00286, "electrons": "45 σ, 50 π, 22 δ, 4 φ", "spin": 5, "S²": 8.76, "highest_filled_level_eV": -4.3, "dipole_D": -1.12, "next_configuration_eV": 0.43, "starts_tried": 17}, {"distance_Å": 1.3, "screening": 0.00205, "electrons": "45 σ, 50 π, 22 δ, 4 φ", "spin": 5, "S²": 8.76, "highest_filled_level_eV": -4.43, "dipole_D": -1.68, "next_configuration_eV": 0.62, "starts_tried": 16}, {"distance_Å": 1.4, "screening": 0.00148, "electrons": "45 σ, 50 π, 22 δ, 4 φ", "spin": 5, "S²": 8.76, "highest_filled_level_eV": -4.45, "dipole_D": -2.06, "next_configuration_eV": 0.93, "starts_tried": 16}, {"distance_Å": 1.5, "screening": 0.00106, "electrons": "45 σ, 50 π, 22 δ, 4 φ", "spin": 5, "S²": 8.76, "highest_filled_level_eV": -4.4, "dipole_D": -2.08, "starts_tried": 17}, {"distance_Å": 1.6, "screening": 0.000765, "electrons": "45 σ, 50 π, 22 δ, 4 φ", "spin": 5, "S²": 8.76, "highest_filled_level_eV": -4.33, "dipole_D": -1.85, "starts_tried": 18}, {"distance_Å": 1.8, "screening": 0.000383, "electrons": "45 σ, 50 π, 22 δ, 4 φ", "spin": 5, "S²": 8.76, "highest_filled_level_eV": -4.13, "dipole_D": -1.25, "starts_tried": 16}, {"distance_Å": 2.0, "screening": 0.000176, "electrons": "45 σ, 50 π, 22 δ, 4 φ", "spin": 5, "S²": 8.76, "highest_filled_level_eV": -3.79, "dipole_D": -0.69, "next_configuration_eV": 0.88, "starts_tried": 16}, {"distance_Å": 2.2, "screening": 6.62e-05, "electrons": "45 σ, 50 π, 22 δ, 4 φ", "spin": 5, "S²": 8.76, "highest_filled_level_eV": -3.63, "dipole_D": -0.18, "next_configuration_eV": 0.48, "starts_tried": 16}, {"distance_Å": 2.4, "screening": 1.03e-05, "electrons": "45 σ, 50 π, 22 δ, 4 φ", "spin": 5, "S²": 8.76, "highest_filled_level_eV": -3.57, "dipole_D": 0.23, "next_configuration_eV": 0.24, "starts_tried": 19}, {"distance_Å": 2.6, "screening": -1.56e-05, "electrons": "45 σ, 50 π, 22 δ, 4 φ", "spin": 5, "S²": 8.76, "highest_filled_level_eV": -3.58, "dipole_D": 0.44, "next_configuration_eV": 0.11, "starts_tried": 19}, {"distance_Å": 2.8, "screening": -2.54e-05, "electrons": "45 σ, 50 π, 22 δ, 4 φ", "spin": 5, "S²": 8.76, "highest_filled_level_eV": -3.59, "dipole_D": 0.46, "next_configuration_eV": 0.05, "starts_tried": 19}]}, "convergence_with_the_basis": [{"distance_Å": 0.5, "r²SCAN_eV": {"double_zeta": 3783.1, "triple_zeta": 3756.9, "quadruple_zeta": 3749.5}, "triple_over_quadruple_in_%": 0.2}, {"distance_Å": 1.0, "r²SCAN_eV": {"double_zeta": 273.8, "triple_zeta": 270.7, "quadruple_zeta": 268.9}, "triple_over_quadruple_in_%": 0.6}, {"distance_Å": 1.5, "r²SCAN_eV": {"double_zeta": 34.18, "triple_zeta": 33.52, "quadruple_zeta": 33.26}, "triple_over_quadruple_in_%": 0.8}, {"distance_Å": 2.0, "r²SCAN_eV": {"double_zeta": 4.307, "triple_zeta": 4.165, "quadruple_zeta": 4.142}, "triple_over_quadruple_in_%": 0.5}], "against_VASP": {"about": "How close VASP's PAW files can come. These are other runs than those above: r²SCAN without spin and with Fermi smearing of 0.3 eV, for the pair and its atoms, so that both codes treat spin and occupations alike. The values are free energies. VASP had its PBE-made files, a cubic box of 11 Å and the stated cutoff. Its error is against PySCF with all electrons, and includes those of its frozen cores, its overlapping spheres, its cutoff and its box, and that of PySCF's basis. The box's reached 3.5% in tests with Cs, at 3 eV. VASP's error is given as a percentage only where the all-electron repulsion is over 3 eV. A null is a run that didn't converge or finish, as VASP's may not where its spheres overlap far.", "values": [{"distance_Å": 1.1, "all_electrons_eV": 171.1, "VASP_eV": {"Nb_pv and Hg at 400 eV": 177.4, "Nb_sv and Hg at 400 eV": 156.0, "Nb_sv_GW and Hg_sv_GW at 900 eV": 181.7}, "error_in_%": {"Nb_pv and Hg at 400 eV": 3.7, "Nb_sv and Hg at 400 eV": -8.8, "Nb_sv_GW and Hg_sv_GW at 900 eV": 6.2}}, {"distance_Å": 1.2, "all_electrons_eV": 111.0, "VASP_eV": {"Nb_pv and Hg at 400 eV": 121.7, "Nb_sv and Hg at 400 eV": 108.2, "Nb_sv_GW and Hg_sv_GW at 900 eV": 117.5}, "error_in_%": {"Nb_pv and Hg at 400 eV": 9.7, "Nb_sv and Hg at 400 eV": -2.5, "Nb_sv_GW and Hg_sv_GW at 900 eV": 5.9}}, {"distance_Å": 1.3, "all_electrons_eV": 73.04, "VASP_eV": {"Nb_pv and Hg at 400 eV": 83.26, "Nb_sv and Hg at 400 eV": 74.09, "Nb_sv_GW and Hg_sv_GW at 900 eV": 76.54}, "error_in_%": {"Nb_pv and Hg at 400 eV": 14.0, "Nb_sv and Hg at 400 eV": 1.4, "Nb_sv_GW and Hg_sv_GW at 900 eV": 4.8}}, {"distance_Å": 1.4, "all_electrons_eV": 48.6, "VASP_eV": {"Nb_pv and Hg at 400 eV": 56.75, "Nb_sv and Hg at 400 eV": 50.11, "Nb_sv_GW and Hg_sv_GW at 900 eV": 50.2}, "error_in_%": {"Nb_pv and Hg at 400 eV": 16.8, "Nb_sv and Hg at 400 eV": 3.1, "Nb_sv_GW and Hg_sv_GW at 900 eV": 3.3}}, {"distance_Å": 1.5, "all_electrons_eV": 32.53, "VASP_eV": {"Nb_pv and Hg at 400 eV": 38.39, "Nb_sv and Hg at 400 eV": 33.82, "Nb_sv_GW and Hg_sv_GW at 900 eV": 33.13}, "error_in_%": {"Nb_pv and Hg at 400 eV": 18.0, "Nb_sv and Hg at 400 eV": 4.0, "Nb_sv_GW and Hg_sv_GW at 900 eV": 1.8}}, {"distance_Å": 1.6, "all_electrons_eV": 21.75, "VASP_eV": {"Nb_pv and Hg at 400 eV": 25.67, "Nb_sv and Hg at 400 eV": 22.86, "Nb_sv_GW and Hg_sv_GW at 900 eV": 21.96}, "error_in_%": {"Nb_pv and Hg at 400 eV": 18.0, "Nb_sv and Hg at 400 eV": 5.1, "Nb_sv_GW and Hg_sv_GW at 900 eV": 1.0}}, {"distance_Å": 1.8, "all_electrons_eV": 9.379, "VASP_eV": {"Nb_pv and Hg at 400 eV": 10.89, "Nb_sv and Hg at 400 eV": 10.12, "Nb_sv_GW and Hg_sv_GW at 900 eV": 9.444}, "error_in_%": {"Nb_pv and Hg at 400 eV": 16.1, "Nb_sv and Hg at 400 eV": 7.9, "Nb_sv_GW and Hg_sv_GW at 900 eV": 0.7}}, {"distance_Å": 2.0, "all_electrons_eV": 3.555, "VASP_eV": {"Nb_pv and Hg at 400 eV": 4.125, "Nb_sv and Hg at 400 eV": 3.9, "Nb_sv_GW and Hg_sv_GW at 900 eV": 3.599}, "error_in_%": {"Nb_pv and Hg at 400 eV": 16.1, "Nb_sv and Hg at 400 eV": 9.7, "Nb_sv_GW and Hg_sv_GW at 900 eV": 1.2}}, {"distance_Å": 2.2, "all_electrons_eV": 0.904, "VASP_eV": {"Nb_pv and Hg at 400 eV": 1.16, "Nb_sv and Hg at 400 eV": 1.047, "Nb_sv_GW and Hg_sv_GW at 900 eV": 0.938}}, {"distance_Å": 2.4, "all_electrons_eV": -0.207, "VASP_eV": {"Nb_pv and Hg at 400 eV": -0.076, "Nb_sv and Hg at 400 eV": -0.135, "Nb_sv_GW and Hg_sv_GW at 900 eV": -0.176}}]}, "run_times": ["a free atom's levels in PySCF, in r²SCAN and then Hartree–Fock, to choose its frozen core, 2 runs (1 atoms): 8 to 13 s each on 16 vCPUs (AMD EPYC).", "all-electron runs of a free atom in PySCF: a search of its configurations in r²SCAN, and then LDA, PBE0, ωB97M-V, Hartree–Fock, MP2 and CCSD(T), 2 runs (1 atoms): 48 to 273 s each on 16 vCPUs (AMD EPYC, Intel Xeon).", "all-electron runs of the pair at each distance in PySCF: a search of its configurations in r²SCAN, and then LDA, PBE0, ωB97M-V, Hartree–Fock, MP2 and CCSD(T) (2 atoms): 10,909 s on 32 vCPUs (AMD EPYC).", "a search of the pair's configurations, in all-electron Hartree–Fock in PySCF (2 atoms): 5,063 s on 32 vCPUs (AMD EPYC).", "all-electron runs of a free atom in PySCF, from each high-spin filling of its s and d orbitals: r²SCAN, LDA, PBE0, ωB97M-V, Hartree–Fock, MP2 and CCSD(T) (1 atoms): 229 s on 16 vCPUs (AMD EPYC).", "all-electron r²SCAN single points without spin in PySCF, of the pair and its atoms (2 atoms): 556 s on 16 vCPUs (Intel Xeon)."]}